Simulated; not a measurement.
{"formula": "Li4BeO3", "space_group": "Cc", "property": "relaxed structure and formation energy", "method": {"name": "r²SCAN", "program": "dft", "known_error": "On oxides and halides in our tests, it missed measured formation enthalpies by 0.07 eV per atom and volumes by 1% on average. Its competing phases and elements may have used any of our builds. Put on one zero, their energies agreed within 0.13 meV per atom in nine of ten, but about one magnetic run in fifty ended in another state."}, "notes": ["A learned potential took the relaxation's first steps, and DFT finished it. No distortion of lower symmetry was looked for, except any that an order of spins or orbitals brings, so the crystal may be unstable against one.", "The hull is built from a list of measured and predicted phases of these elements, in the same method. Most of those were relaxed by a learned potential and then loosely by DFT, which in a few left the potential's cell as it was.", "A label such as Li1 counts that element's sites, in the structure's order.", "The formation energy is relative to bcc Li, hcp Be and O₂ molecules.", "The gap in r²SCAN is typically 20 to 30% too narrow, by our tests."], "structure": {"cell": {"a": 9.499, "b": 4.715, "c": 6.647, "beta": 112.78}, "sites": [["Li", "4a", 0, 0.1498, 0], ["Li", "4a", 0.0825, 0.2703, 0.714], ["Li", "4a", 0.2143, 0.1982, 0.4601], ["Li", "4a", 0.4096, 0.1663, 0.8197], ["Be", "4a", 0.2489, 0.3357, 0.119], ["O", "4a", 0.0969, 0.4906, 0.9754], ["O", "4a", 0.2264, 0.0381, 0.2018], ["O", "4a", 0.4035, 0.4831, 0.1707]], "relaxed_in": "r²SCAN", "before_relaxation": {"source": "a calculated one from the Alexandria database", "space_group": "Cc", "cell": {"a": 9.599, "b": 4.796, "c": 6.766, "beta": 112.73}, "sites": [["Li", "4a", 0, 0.148, 0], ["Li", "4a", 0.0844, 0.2701, 0.7157], ["Li", "4a", 0.2147, 0.1969, 0.4585], ["Li", "4a", 0.4107, 0.1635, 0.8188], ["Be", "4a", 0.2496, 0.3375, 0.1199], ["O", "4a", 0.0984, 0.4904, 0.9774], ["O", "4a", 0.2271, 0.0411, 0.1994], ["O", "4a", 0.404, 0.4836, 0.1742]]}}, "values": {"formation_energy_eV_per_atom": -2.208, "energy_above_hull_meV_per_atom": 29, "cohesive_energy_eV_per_atom": 4.54, "band_gap_eV": 5.33, "gap_is_direct": false, "least_direct_gap_eV": 5.39, "density_g_per_cm3": 2.05, "volume_Å3_per_atom": 8.58, "magnetic_order": "none", "dimensions_of_bonding": 3, "is_polar": true, "nearest_neighbours_Å": {"Be–O": 1.54, "Li–O": 1.87}, "neighbours": {"Li1 and Li2": "4 O at 1.88 to 2.11 Å [LiO₄, with angles of 82 to 141°]", "Li3": "4 O (1 at 1.87, 2 at 1.92 and 1 at 2.34 Å) [LiO₄, with angles of 78 to 127°]", "Li4": "3 O (2 at 1.87 and 1 at 1.92 Å) [LiO₃, with angles of 113, 120 and 122°]", "Be": "3 O (1 at 1.54, 1 at 1.55 and 1 at 1.57 Å) [BeO₃ trigonal plane]", "O1 and O2": "1 Be at 1.55 to 1.57 Å and 5 Li at 1.87 to 2.11 Å", "O3": "1 Be at 1.54 Å and 5 Li at 1.88 to 2.34 Å"}, "shortest_distances_of_other_pairs_Å": {"Li–Be": 2.35, "Li–Li": 2.39, "Be–Be": 3.67}, "lowest_mixture_of_other_formulas": [{"formula": "Li2BeO2", "space_group": "I-42d", "share_of_atoms": 0.625, "formation_energy_eV_per_atom": -2.39, "structure_is_from": "our own calculations"}, {"formula": "Li2O", "space_group": "Fm-3m", "share_of_atoms": 0.375, "formation_energy_eV_per_atom": -1.982, "structure_is_from": "the Materials Project"}], "energy_above_that_mixture_meV_per_atom": 29}, "notes_on_the_results": {"notes": ["Through their 4 O, Li1 and Li3 each share edges with 2 Li and 1 Be, and corners with 12 Li (Li–O–Li 79 to 173°) and 2 Be. Through its 4 O, Li2 shares edges with 3 Li, and corners with 10 Li (Li–O–Li 81 to 172°) and 4 Be. Through its 3 O, Li4 shares an edge with 1 Li, and corners with 10 Li (Li–O–Li 79 to 161°) and 3 Be. Through its 3 O, Be shares edges with 2 Li, and corners with 11 Li.", "Another structure of this formula, one from our own calculations in space group P-1, lies 24 meV per atom below the crystal. That structure has a formation energy of −2.232 eV per atom and 8.3 Å³ per atom, and is listed with 16 atoms in its primitive cell. On its own mesh of k-points, that structure's gap is 5.7 eV in r²SCAN.", "The relaxed crystal is itself among the listed phases, one from Alexandria.", "No moments survive from a start with parallel spins.", "The band gap is indirect, from the zone-boundary point k = (0.5, 0.5, 0) to Γ. The least direct gap lies at Γ. Here k is in the reciprocal axes of the conventional cell."]}, "run_times": {"relaxation_and_ground_state": ["The learned potential PET-MAD, first guess at the structure, which DFT may not use (16 atoms): 21 s on 4 vCPUs (AMD EPYC).", "r²SCAN single point (16 atoms, 72 k-points, spin-polarised): 15 s on 4 vCPUs (AMD EPYC).", "r²SCAN single point (16 atoms, 288 k-points): 6 s on 16 vCPUs (AMD EPYC).", "r²SCAN relaxation (16 atoms, 72 k-points, 5 steps): 8 s on 4 vCPUs (Intel Xeon 6975P-C).", "r²SCAN single point with band energies, 3 runs (16 atoms, 72 k-points): from 7 s (bands at 15 k-points) to 14 s (bands at 44 k-points) on 4 vCPUs (Intel Xeon), summing to 34 s.", "Together these used 6.8 vCPU-minutes."]}}